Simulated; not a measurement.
{"formula": "Rb2PbCdBr6", "space_group": "Fm-3m", "property": "relaxed structure and formation energy", "method": {"name": "r²SCAN+rVV10", "program": "dft"}, "notes": ["A learned potential took the relaxation's first steps, and DFT finished it. No distortion of lower symmetry was looked for, except any that an order of spins or orbitals brings, so the crystal may be unstable against one.", "The values with spin–orbit coupling rest on a further run, with no atom moved. All the others leave it out. In our tests on four compounds of Pb, formation energies lay 0.12 eV per atom below measured enthalpies on average without the coupling, and 0.03 below with it.", "The hull is built from a list of measured and predicted phases of these elements, in the same method. Most of those were relaxed by a learned potential and then loosely by DFT, which in a few left the potential's cell as it was.", "Without spin–orbit coupling, which lowers free atoms of Tl, Pb, Bi and Po, the cohesive energy is too high.", "The formation energy is relative to bcc Rb, fcc Pb, hcp Cd and solid Br₂.", "Our list of phases has no other structure of this formula, so none was compared.", "Without spin–orbit coupling, the gap in r²SCAN+rVV10 of a halide of Tl or Pb is typically about 10% too narrow.", "With spin–orbit coupling a gap in r²SCAN+rVV10 is usually too narrow, so it needn't be nearer the real one than the gap without."], "structure": {"cell": {"a": 11.321}, "sites": [["Rb", "8c", 0.25, 0.25, 0.25], ["Pb", "4a", 0, 0, 0], ["Cd", "4b", 0.5, 0.5, 0.5], ["Br", "24e", 0.2589, 0, 0]], "relaxed_in": "r²SCAN+rVV10", "before_relaxation": {"source": "a calculated one from the Alexandria database", "space_group": "Fm-3m", "cell": {"a": 11.532}, "sites": [["Rb", "8c", 0.25, 0.25, 0.25], ["Pb", "4a", 0, 0, 0], ["Cd", "4b", 0.5, 0.5, 0.5], ["Br", "24e", 0.2585, 0, 0]]}}, "values": {"formation_energy_eV_per_atom": -1.396, "energy_above_hull_meV_per_atom": 65, "cohesive_energy_eV_per_atom": 2.89, "band_gap_eV": 2.23, "gap_is_direct": false, "least_direct_gap_eV": 3.08, "density_g_per_cm3": 4.44, "volume_Å3_per_atom": 36.27, "magnetic_order": "none", "formation_energy_with_spin_orbit_eV_per_atom": -1.366, "band_gap_with_spin_orbit_eV": 2.03, "least_direct_gap_with_spin_orbit_eV": 2.85, "dimensions_of_bonding": 3, "is_polar": false, "nearest_neighbours_Å": {"Cd–Br": 2.73, "Pb–Br": 2.93, "Rb–Br": 4.0}, "neighbours": {"Rb": "12 Br at 4.00 Å [RbBr₁₂ cuboctahedron]", "Pb": "6 Br at 2.93 Å [PbBr₆ octahedron]", "Cd": "6 Br at 2.73 Å [CdBr₆ octahedron]", "Br": "1 Cd at 2.73 Å, 1 Pb at 2.93 Å (Cd–Br–Pb 180°) and 4 Rb at 4.00 Å"}, "lowest_mixture_of_other_formulas": [{"formula": "RbCdBr3", "space_group": "Pnma", "share_of_atoms": 0.417, "formation_energy_eV_per_atom": -1.463, "structure_is_from": "the Materials Project"}, {"formula": "RbPb2Br5", "space_group": "I4/mcm", "share_of_atoms": 0.4, "formation_energy_eV_per_atom": -1.324, "structure_is_from": "the Materials Project"}, {"formula": "Rb4CdBr6", "space_group": "R-3c", "share_of_atoms": 0.183, "formation_energy_eV_per_atom": -1.758, "structure_is_from": "the Materials Project"}], "energy_above_that_mixture_meV_per_atom": 65}, "notes_on_the_results": {"notes": ["Through its 6 Br, Pb shares corners with 6 Cd. Through its 6 Br, Cd shares corners with 6 Pb. That count leaves out Rb.", "No moments survive from a start with parallel spins.", "The band gap is indirect, from X to L. The least direct gap lies at a point near k = (0.67, 0.41, 0.41). Here k is in the reciprocal axes of the conventional cell."], "on_the_method": {"known_error": "On compounds with a large volume per atom in our tests, it missed measured formation enthalpies by 0.06 eV per atom and volumes by 1.7% on average. Its competing phases and elements may have used any of our builds. Put on one zero, their energies agreed within 0.13 meV per atom in nine of ten, but about one magnetic run in fifty ended in another state."}}, "run_times": {"relaxation_and_ground_state": ["The learned potential PET-MAD, first guess at the structure, which DFT may not use (10 atoms): 10 s on 4 vCPUs (AMD EPYC).", "r²SCAN+rVV10 single point, 2 runs (10 atoms): 12 s (16 k-points) and 13 s (3×3×3 k-mesh, spin-polarised) on 4 vCPUs (Intel Xeon).", "r²SCAN+rVV10 relaxation (10 atoms, 3×3×3 k-mesh, 5 steps): 16 s on 4 vCPUs (Intel Xeon).", "r²SCAN+rVV10 relaxation (10 atoms, 5×5×5 k-mesh, 2 steps): 6 s on 16 vCPUs (Intel Xeon).", "r²SCAN+rVV10 single point with band energies, 3 runs (10 atoms, 3×3×3 k-mesh): from 10 s (bands at 22 k-points) to 27 s (bands at 41 k-points) on 4 vCPUs (Intel Xeon), summing to 50 s.", "r²SCAN+rVV10+SOC single point with band energies, 2 runs (10 atoms, 16 k-points): 10 s (with a search for the band edges over many further k-points) and 13 s (bands at 10 k-points) on 16 vCPUs (Intel Xeon).", "Together these used 14 vCPU-minutes."]}}